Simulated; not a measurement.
{"material": "amorphous Si₃N₄", "defect": "Ca in place of Si", "method": "These results are calculated by density functional theory, in the hybrid HSE06 unless a key names another functional. The film is modelled by 6 periodic cells, with no surface, which were chosen from 32 for a low energy, a wide gap and few dangling bonds. First learned NEP potentials quenched them from the melt at about 20 K/ps and a chosen density, with springs against gas molecules, and the learned PET-MAD-S 1.6 annealed those. r²SCAN then aged each by keeping whichever of over 100 local disturbances lowered it, and r²SCAN+rVV10 relaxed it to zero stress. Plain r²SCAN then relaxed its atoms once more. Each site is a random Si atom of a cell. The film only relaxes about the defect, and isn't melted or annealed with it, so an impurity that was there during growth may be bonded otherwise. Our plane-wave PAW DFT code relaxed each charge at fixed volume and spin, first in r²SCAN (500 eV) from distorted starts and from the neighbouring charges' structures, and then in HSE06 (450 eV) from the best of those, at Γ. Spin–orbit coupling and zero-point motion are left out. Charged cells have Kumagai and Oba's correction, and vertical levels that of Gake et al., both in our own code, with the film's dielectric constants from perturbation theory in r²SCAN, at Γ in one to three of its cells.", "known_error": "In our tests, mostly on vacancies, H and main-group guests in oxides and nitrides, a site's thermodynamic level in HSE06 moved by 0.05 eV in VASP at the same structures (root mean square), by 0.2 in a cell four times as large, and by 0.2 with 60% more starts, which moved a mean of six sites by 0.1. Most hardly moved, and a few by 1 eV or more. Those starts moved HSE06's vertical levels by 0.4 eV, and formation energies in both HSE06 and r²SCAN by 0.2, apart from two sites in Si₃N₄. Where we compared them, HSE06's gaps of such cells lay from about 1.5 eV under measured ones (SiO₂ and AlN) to about 1 over (Nb₂O₅), so whether a level near an edge is in a real film's gap isn't settled.", "check_against_measurements": "We found no measured level of an identified defect in an amorphous nitride. In HSE06, eleven vertical levels in amorphous oxides were 0.9 eV from measured absorption, photoemission and detrapping energies (root mean square), which misses our bar of 0.6, though an absorption also has the attraction that these leave out. The error in a change was 1.2 eV, against 2.1 for predicting none. HSE06's thermodynamic levels in two silicate glasses failed against redox potentials in melts: under 80% of pairs were in order, and changes were worse than predicting none. A melt compensates each charge and these cells don't, and the errors follow the defect's charge, by about 1 eV for each unit.", "definitions": "A level is the Fermi level at which two relaxed charges are equal in energy, whatever barrier lies between them. A vertical level keeps the atoms of its first charge, and has no attraction between electron and hole. Each method's edges are its own highest filled and lowest empty levels of the same cell with nothing added. They can be tail states, and they and the film's own traps can lie on the miscoordinated atoms that a fast quench leaves. U is the level at which a charge gains an electron less that at which it loses one. It is given only at sites where every carrier is on or beside the defect, and the spin on the Ca changes in both steps with no bond between anions made or broken, so its mean needn't be the difference of the mean levels. A carrier counts as spread if under about half of it lies in a sphere of 15 atoms' volume. So small a cell can't hold a shallow, hydrogen-like state. A state with no unpaired electron is spin-restricted. Each method has its own state of each charge, which is the lowest that it found, except that one with a spread carrier has to be 0.7 eV lower to count, and one with a carrier trapped elsewhere 0.5 eV. Charges that weren't tried can be lower, as the film itself can trap further carriers. A bond is any contact within 0.45 Å of the covalent radii's sum that no third atom bridges at over 80°. Formation energies have the Fermi level at the method's own valence edge, and exchange atoms with fcc Ca and Si. They leave out what the glass itself gained, where undoing the defect shows a gain. If the Ca held all the change, its formal valence would be the charge plus 4. An atom's spin or share is that in its Voronoi cell.", "charges_tried": ["0", "−1", "−2"], "site": "2 of 6", "place_angstrom": [6.84, 1.52, 2.72], "bonds_of_the_Si_that_was_there_in_r2scan": "N at 1.69, N at 1.74, N at 1.77, N at 1.89 Å", "the_host_cells_atoms_by_number_of_bonds_in_r2scan": {"N": {"2": 1, "3": 60, "4": 3}, "Si": {"4": 46, "5": 2}}, "structure_before_relaxing_made_from_the_r2scan_host": {"lattice_angstrom": [[10.619, -0.158, -0.106], [-0.158, 10.69, -0.141], [-0.106, -0.141, 10.479]], "positions_angstrom": {"N1": [0.55, 4.46, 7.62], "N2": [4.6, 6.64, 1.6], "N3": [0.06, 0.04, 9.48], "N4": [8.17, 7.61, 5.54], "N5": [5.01, 1.41, 7.91], "N6": [9.99, 6.92, 7.73], "N7": [3.79, 0.19, 2.84], "N8": [1.54, 6.43, 2.78], "N9": [5.34, 2.45, 2.53], "N10": [9.63, 4.79, 9.61], "N11": [8.57, 9.39, 0.23], "N12": [2.85, 2.61, 3.83], "N13": [8.96, 4.4, 1.33], "N14": [6.06, 8.9, 1.23], "N15": [9.39, 5.34, 3.94], "N16": [0.97, 1.73, 7.36], "N17": [8.9, 1.53, 7.37], "N18": [7.3, 2.91, 9.3], "N19": [1.65, 4.62, 5.12], "N20": [2.07, 8.1, 8.61], "N21": [0.48, 9.07, 1.73], "N22": [0.34, 3.34, 2.8], "N23": [2.88, 5.61, 7.9], "N24": [4.03, 3.67, 6.18], "N25": [1.42, 6.94, 6.08], "N26": [4.28, 9.87, 5.14], "N27": [3.47, 9.45, 0.34], "N28": [5.15, 1.53, 4.97], "N29": [1.36, 10.52, 4.1], "N30": [-0.05, 8.21, 4.43], "N31": [8.09, 2.64, 3.16], "N32": [10.11, 2.69, 4.92], "N33": [9.4, 1.93, 0.3], "N34": [3.03, 3.09, 8.62], "N35": [6.72, 2.96, 6.47], "N36": [8.3, 8.12, 2.8], "N37": [1.63, 1.11, 1.49], "N38": [6.93, 7.29, 7.66], "N39": [3.98, 5.3, 3.74], "N40": [2.85, 8.22, 4.15], "N41": [4.43, 7.19, 9.51], "N42": [4.89, 9.41, 8.45], "N43": [5.58, 4.73, 8.1], "N44": [5.77, 7.71, 4.06], "N45": [2.2, 6.57, 0.4], "N46": [4.1, 1.62, 0.25], "N47": [9.72, 0.06, 5.54], "N48": [6.36, 5.55, 5.37], "N49": [7.35, 0.08, 9.34], "N50": [6.81, -0.2, 6.52], "N51": [6.74, 5.3, 2.7], "N52": [0.83, 9.57, 6.78], "N53": [9.88, 0.44, 2.74], "N54": [7.0, 0.95, 1.13], "N55": [2.98, 3.95, 1.55], "N56": [4.83, 7.48, 6.45], "N57": [7.17, 5.92, -0.07], "N58": [9.87, 6.99, 0.83], "N59": [8.34, 4.55, 7.32], "N60": [5.41, 4.22, 0.36], "N61": [8.78, 9.35, 7.65], "N62": [2.68, 0.18, 8.81], "N63": [6.59, 10.54, 3.47], "N64": [0.72, 2.88, 10.04], "Si65": [0.19, 9.79, 5.16], "Si66": [4.62, 8.1, 0.63], "Si67": [0.58, 10.62, 2.52], "Si68": [3.36, 0.32, 1.18], "Si69": [1.91, 2.86, 2.38], "Si70": [5.16, 2.37, 6.41], "Si71": [6.01, 0.01, 8.06], "Si72": [3.22, 4.07, 4.69], "Si73": [8.54, 7.73, 7.23], "Si74": [5.89, 0.03, 5.09], "Si75": [4.31, 8.19, 5.04], "Si76": [7.69, 1.59, 10.31], "Si77": [8.51, -0.06, 6.72], "Si78": [5.98, 5.63, 1.19], "Si79": [5.6, 5.83, 3.87], "Si80": [3.21, 9.35, 9.07], "Si81": [0.13, 4.29, 4.31], "Si82": [1.45, 7.29, 4.33], "Si83": [6.7, 8.83, 2.92], "Si84": [3.69, 1.57, 9.02], "Si85": [9.71, 1.98, 3.33], "Si86": [8.93, 9.93, 9.21], "Si87": [9.95, 3.58, 0.15], "Si88": [8.23, 4.39, 2.87], "Si89": [1.65, 5.39, 6.66], "Si90": [4.47, 3.08, 1.15], "Si91": [3.94, 4.32, 7.79], "Si92": [1.3, 3.11, 8.44], "Si93": [10.22, 1.64, 6.21], "Si94": [6.99, 10.07, 0.37], "Si95": [4.25, 1.71, 3.57], "Si96": [9.39, 8.5, 1.46], "Si97": [3.05, 5.73, 2.02], "Si98": [9.09, 7.19, 4.14], "Si99": [6.51, 7.19, 5.89], "Si100": [0.37, 1.46, 0.15], "Si101": [1.14, 0.17, 8.07], "Si102": [8.85, 5.76, 0.32], "Si103": [7.93, 2.86, 7.65], "Si104": [2.77, 6.66, 9.3], "Si105": [0.94, 7.31, 1.36], "Si106": [5.31, 7.75, 8.09], "Si107": [6.71, 4.64, 6.7], "Si108": [2.96, 9.94, 4.0], "Si109": [6.38, 4.36, 9.57], "Si110": [0.9, 7.96, 7.35], "Si111": [9.78, 5.19, 8.0], "Ca112": [6.84, 1.52, 2.72]}}, "gap_in_hse06_ev": 4.48, "gap_in_r2scan_ev": 3.59, "levels": [{"charges": "0/−1", "above_valence_edge_in_hse06_ev": 1.08, "below_conduction_edge_in_hse06_ev": 3.4, "above_valence_edge_in_r2scan_ev": 0.26, "notes_on_hse06": ["Here the spin changes on the atoms beside the Ca, and hardly on the Ca itself."]}, {"charges": "−1/−2", "above_valence_edge_in_hse06_ev": 1.63, "below_conduction_edge_in_hse06_ev": 2.85, "above_valence_edge_in_r2scan_ev": 1.1, "notes_on_hse06": ["Here the spin changes on the atoms beside the Ca, and hardly on the Ca itself."]}], "vertical_levels": [{"from_charge": "−1", "to_charge": "−2", "above_valence_edge_in_hse06_ev": 2.67, "below_conduction_edge_in_hse06_ev": 1.8}, {"from_charge": "−2", "to_charge": "−1", "above_valence_edge_in_hse06_ev": 0.82, "below_conduction_edge_in_hse06_ev": 3.66}], "states_in_hse06": [{"charge": "0", "unpaired_electrons": 0, "carriers": "on or beside the defect", "lowest_of_the_charges_tried_at_fermi_levels": "below 1.08 eV", "formation_energy_in_r2scan_ev": 3.37, "bonds_of_the_added_Ca": "N at 2.18, N at 2.25, N at 2.29, N at 2.29, N at 2.55 Å", "new_bonds_between_anions": ["N31–N32 at 1.56 Å"], "other_minima": [{"uncorrected_energy_over_this_in_hse06_ev": 0.0, "unpaired_electrons": 2}, {"uncorrected_energy_over_this_in_hse06_ev": 0.11, "unpaired_electrons": 0}], "unpaired_electrons_tried_in_either_method": [0, 2], "starts": {"HSE06": 5, "r²SCAN": 17}, "largest_force_ev_per_angstrom": 0.016, "relaxed_positions_of_atoms_that_moved_over_0.15_angstrom": {"N9": [5.23, 2.64, 2.54], "N15": [9.56, 5.56, 3.94], "N22": [0.51, 3.46, 2.77], "N31": [8.74, 3.02, 3.85], "N32": [9.94, 2.96, 4.84], "N44": [5.73, 7.55, 4.08], "N63": [6.65, 10.09, 3.75], "Si74": [5.86, -0.15, 5.16], "Si81": [0.28, 4.54, 4.19], "Si83": [6.68, 8.64, 2.97], "Si85": [10.03, 2.09, 3.17], "Si88": [8.42, 4.62, 3.0], "Ca112": [7.12, 1.53, 3.23]}}, {"charge": "−1", "unpaired_electrons": 1, "carriers": "on or beside the defect", "lowest_of_the_charges_tried_at_fermi_levels": "above 1.08 eV and below 1.63 eV", "formation_energy_in_r2scan_ev": 3.63, "correction_included_in_hse06_ev": 0.15, "bonds_of_the_added_Ca": "N at 2.16, N at 2.17, N at 2.24, N at 2.29, N at 2.54 Å", "atoms_with_most_spin": [{"atom": "N31", "spin": 0.67, "from_the_added_atom_angstrom": 2.2, "bonds": "Si at 1.70, Si at 1.72, Ca at 2.17 Å"}, {"atom": "N32", "spin": 0.22, "from_the_added_atom_angstrom": 3.9, "bonds": "Si at 1.68, Si at 1.77, Si at 1.78 Å"}], "other_minima": [{"uncorrected_energy_over_this_in_hse06_ev": 0.18, "unpaired_electrons": 1}], "unpaired_electrons_tried_in_either_method": [1], "starts": {"HSE06": 3, "r²SCAN": 10}, "largest_force_ev_per_angstrom": 0.029, "relaxed_positions_of_atoms_that_moved_over_0.15_angstrom": {"N9": [5.18, 2.66, 2.54], "N15": [9.53, 5.51, 3.95], "N22": [0.45, 3.46, 2.83], "N31": [8.48, 3.04, 3.42], "N44": [5.72, 7.54, 4.07], "N53": [9.91, 0.58, 2.79], "N54": [6.83, 0.94, 1.06], "N63": [6.65, 10.05, 3.76], "Si74": [5.86, -0.16, 5.15], "Si83": [6.69, 8.61, 2.96], "Si85": [9.93, 2.13, 3.34], "Si88": [8.4, 4.66, 2.89], "Ca112": [7.02, 1.45, 3.15]}}, {"charge": "−2", "unpaired_electrons": 0, "lowest_of_the_charges_tried_at_fermi_levels": "above 1.63 eV", "formation_energy_in_r2scan_ev": 4.73, "correction_included_in_hse06_ev": 0.7, "bonds_of_the_added_Ca": "N at 2.10, N at 2.17, N at 2.26, N at 2.27, N at 2.54 Å", "unpaired_electrons_tried_in_either_method": [0], "starts": {"HSE06": 1, "r²SCAN": 7}, "largest_force_ev_per_angstrom": 0.017, "relaxed_positions_of_atoms_that_moved_over_0.15_angstrom": {"N9": [5.14, 2.66, 2.53], "N13": [9.07, 4.55, 1.32], "N15": [9.53, 5.49, 3.95], "N31": [8.4, 3.01, 3.35], "N32": [10.32, 2.72, 5.0], "N44": [5.72, 7.54, 4.06], "N53": [9.9, 0.59, 2.8], "N54": [6.79, 0.95, 1.03], "N58": [9.91, 7.08, 0.66], "N63": [6.65, 10.04, 3.76], "Si74": [5.86, -0.16, 5.14], "Si83": [6.7, 8.61, 2.96], "Si85": [9.83, 2.15, 3.37], "Si88": [8.38, 4.56, 2.87], "Ca112": [6.98, 1.47, 3.13]}}]}